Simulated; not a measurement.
{"material": "amorphous SiO₂/largely crystalline HfO₂ with an oxide layer of 50% Ba and 50% Ga", "family": "dipole layers between amorphous silica and largely crystalline hafnia", "design": {"dopant": "Ga", "codopant": "Ba", "share": 50}, "added_cations_1e14_per_cm2": {"Ba": 3.63, "Ga": 3.63}, "method": "Learned potentials made this structure. NEP89 quenched the two films, and PET-MAD relaxed them, and then, with every mass set to 25 u, melted the middle of the stack at 5000 K, held it at 3200 K for 4.5 ps, cooled it to 1400 K in 9 ps and then to 100 K, and relaxed it. r²SCAN at 500 eV (PAW, Γ point, dipole correction) then relaxed it for up to 12 steps, towards 0.12 eV/Å. Atoms tagged 0 stayed where the potentials put them, and those tagged 2 moved as one body. The undoped stacks' and crystalline oxides' values were calculated beforehand in the DFT code, with the same PAW files. A threshold shift is the vacuum step of a blank, which is the same stack with a layer of HfO₂, less this stack's.", "check_against_measurements": "This method missed its check: for six elements, differences between mean shifts were 0.32 V off, where 0.25 was allowed and predicting no change gives 0.44. That supports a large change's direction, and not its size. The other quantities are unchecked. No measured shift was compared for Ba. No measured shift was compared for Ga.", "limits": "There is no silicon channel, gate metal or fixed charge, and the layer was put at the interface by hand. The potentials have no explicit long-range electrostatics. PET-MAD's energies favour large dipoles more than r²SCAN's do, so it probably exaggerates differences between layers. The slab's free faces can set its gap. The melt's height is fixed by an assumed volume for each oxide, which the added thickness mostly repeats.", "note": "This is one small glass. Its step scatters from glass to glass by 0.6 to 1.2 V, depending on the layer, so only the mean of many is a prediction. A state's shares are as the DFT code divides it among the atoms, and another division would give other shares.", "zero_of_the_shifts": "The blank only adds HfO₂ to HfO₂, which should shift nothing, yet its vacuum step lies 0.26 ± 0.05 V from that of the stack with no layer, for an unknown cause. So the zero of these shifts is unsure by about that much, and those from the blank were mostly more negative than the measured ones.", "threshold_shift_of_all_cells_V": {"mean": -0.695, "standard_error": 0.082, "cells": 128, "mean_from_the_stack_with_no_layer": -0.43}, "r2SCAN": {"vacuum_step_hafnia_less_silica_eV": -1.767, "slab_gap_eV": 3.856, "highest_filled_state_shares": {"Si": 0.04, "O": 0.93, "Hf": 0.0, "Ba": 0.03, "Ga": 0.0}, "lowest_empty_state_shares": {"Si": 0.0, "O": 0.39, "Hf": 0.6, "Ba": 0.0, "Ga": 0.0}, "threshold_shift_V": 0.151, "largest_force_left_eV_per_angstrom": 0.046, "dopants": {"Ba": {"effective_coordination_number": 4.71, "oxygen_bond_angstrom": 2.645, "share_of_its_oxygens_on_Si": 0.42, "share_of_its_oxygens_on_Hf": 0.58}, "Ga": {"effective_coordination_number": 4.35, "oxygen_bond_angstrom": 1.89, "share_of_its_oxygens_on_Si": 0.19, "share_of_its_oxygens_on_Hf": 0.75}}, "Si_O_Si_bridges": 45, "oxygens_on_one_Si": 6, "O_O_bonds": 0}, "structure_from_the_learned_potentials": {"cell_angstrom": [10.5, 10.5, 29.0], "elements": "Si O Si O O O O O O Si O O O O Si Si O Si O Si O O O O Si O Si Si O O Si O O Si Si Si O O O Si O Si O O O Si Si Si Si O O O O O O O O O O O Si Si O O Si O O Si O O O O Hf O O O O O O O O O O O Hf Hf Hf O Hf O O O O O Hf Hf O O Hf O Hf O O O Hf O O O O Hf Hf O O Hf O O O O Hf Hf O O Hf Hf O O Hf O O Hf O O O Hf Hf O O O Hf O Hf O Hf O O O O O Ba Ga Ga Ba Ga O O O O Ba Ba Ga O O", "tags": "111010101100101011100001100001100000100110101101111001101110001000011100111121222112111212221112212122221211222122212111211211122111122112212222111111111111111111", "positions_angstrom": [[5.762, 6.565, 13.296], [0.046, 0.782, 10.414], [3.162, 7.966, 12.005], [9.895, 1.526, 6.241], [6.398, 2.233, 12.148], [2.95, 8.216, 5.519], [4.44, 6.929, 12.377], [3.954, 6.67, 8.944], [9.077, 2.053, 12.1], [10.24, 0.884, 12.033], [7.539, 0.433, 5.473], [5.524, 9.154, 5.444], [1.674, 7.148, 11.845], [8.316, 4.594, 7.885], [6.277, 9.724, 10.805], [4.426, 3.384, 8.767], [3.759, 1.828, 12.393], [7.248, 4.392, 9.058], [1.939, 2.532, 10.498], [0.412, 2.685, 6.784], [1.203, 8.597, 7.43], [1.874, 0.763, 8.408], [1.94, 2.366, 6.368], [7.414, 5.698, 10.026], [8.1, 5.854, 11.476], [10.326, 4.081, 6.219], [7.068, 9.426, 5.914], [8.041, 10.284, 8.514], [0.317, 2.795, 8.413], [5.784, 8.481, 9.858], [2.247, 2.465, 12.108], [9.375, 7.399, 7.464], [2.1, 6.208, 7.013], [9.219, 7.242, 5.847], [4.06, 9.236, 6.174], [2.875, 1.327, 7.218], [1.153, 1.383, 12.686], [3.12, 4.274, 8.438], [8.546, 5.795, 5.522], [7.788, 2.885, 11.6], [6.423, 9.467, 12.334], [1.636, 7.568, 6.24], [7.201, 6.762, 12.458], [5.764, 4.244, 8.414], [7.635, 3.112, 10.005], [5.01, 1.863, 11.34], [8.265, 1.59, 6.35], [4.327, 8.224, 9.225], [0.615, 6.84, 10.642], [4.638, 3.052, 10.325], [7.687, 10.181, 10.066], [0.289, 7.352, 5.314], [3.415, 0.221, 6.175], [9.731, 6.21, 11.383], [3.329, 8.612, 10.481], [9.588, 9.929, 8.178], [8.116, 4.372, 12.212], [5.23, 0.49, 10.538], [9.787, 10.19, 13.028], [7.849, 1.303, 7.928], [10.303, 8.498, 8.228], [2.657, 5.803, 8.488], [1.409, 5.906, 9.562], [7.112, 9.356, 7.546], [8.732, 4.411, 6.341], [4.313, 8.902, 7.725], [8.168, 8.371, 5.313], [1.006, 1.701, 9.443], [3.038, 8.923, 13.256], [0.04, 8.091, 9.783], [4.19, 2.051, 7.864], [7.878, 3.098, 5.848], [4.15, 10.105, 18.241], [2.491, 3.482, 17.945], [0.65, 3.352, 19.593], [0.78, 6.392, 19.965], [0.752, 4.29, 23.686], [7.834, 3.246, 19.914], [4.254, 4.29, 23.686], [0.753, 9.539, 23.687], [9.505, 1.88, 21.677], [4.182, 0.787, 20.022], [2.496, 6.016, 17.99], [7.753, 9.538, 23.686], [7.874, 9.882, 18.388], [4.258, 4.601, 18.104], [6.019, 7.295, 19.463], [4.255, 9.538, 23.686], [2.685, 7.232, 19.562], [6.004, 9.856, 21.867], [6.002, 1.883, 21.677], [9.505, 9.855, 21.866], [7.611, 5.938, 19.848], [9.47, 5.808, 18.152], [0.8, 4.789, 17.988], [2.503, 8.388, 23.257], [4.25, 7.098, 23.624], [6.187, 3.723, 18.173], [9.504, 3.139, 23.259], [9.785, 8.809, 18.477], [4.254, 5.723, 22.156], [7.756, 4.289, 23.687], [7.756, 7.097, 23.627], [4.255, 1.849, 23.634], [9.344, 7.186, 19.577], [2.503, 4.608, 21.868], [4.439, 8.542, 19.511], [0.726, 9.91, 16.012], [9.504, 4.603, 21.864], [6.004, 3.138, 23.26], [9.504, 8.388, 23.258], [7.819, 0.696, 20.024], [0.754, 7.097, 23.631], [4.255, 0.476, 22.161], [2.498, 7.134, 21.673], [4.298, 5.976, 20.02], [0.754, 1.848, 23.632], [4.223, 9.64, 16.377], [8.586, 1.976, 16.272], [0.761, 10.168, 18.021], [2.506, 1.886, 21.679], [6.884, 8.288, 17.551], [9.48, 2.18, 19.591], [2.504, 3.14, 23.261], [2.508, 0.882, 17.939], [2.183, 8.813, 18.404], [2.488, 2.178, 19.552], [6.005, 4.606, 21.869], [6.005, 7.131, 21.675], [6.071, 2.176, 19.575], [0.838, 4.612, 16.078], [4.27, 3.236, 19.691], [6.089, 0.588, 18.139], [7.755, 0.473, 22.159], [0.753, 5.725, 22.157], [10.094, 1.939, 15.063], [9.42, 0.836, 17.983], [7.754, 1.847, 23.629], [0.755, 0.476, 22.16], [9.154, 3.314, 17.709], [7.756, 5.722, 22.157], [9.507, 7.131, 21.675], [6.004, 8.388, 23.257], [2.505, 9.86, 21.87], [7.018, 2.626, 15.311], [7.666, 8.513, 19.89], [2.029, 3.756, 12.999], [4.436, 4.085, 16.167], [2.711, 7.904, 15.479], [7.865, 4.628, 18.267], [6.418, 6.958, 16.36], [10.325, 4.55, 13.822], [9.952, 0.004, 14.828], [8.306, 10.47, 15.848], [5.718, 5.034, 13.788], [0.755, 0.72, 19.94], [5.253, 6.406, 17.732], [5.928, 10.325, 14.509], [2.436, 2.544, 15.506], [6.099, 4.206, 15.378], [7.344, 5.356, 16.321], [5.794, 7.491, 14.697]]}, "structure_after_r2SCAN": {"cell_angstrom": [10.5, 10.5, 29.0], "elements": "Si O Si O O O O O O Si O O O O Si Si O Si O Si O O O O Si O Si Si O O Si O O Si Si Si O O O Si O Si O O O Si Si Si Si O O O O O O O O O O O Si Si O O Si O O Si O O O O Hf O O O O O O O O O O O Hf Hf Hf O Hf O O O O O Hf Hf O O Hf O Hf O O O Hf O O O O Hf Hf O O Hf O O O O Hf Hf O O Hf Hf O O Hf O O Hf O O O Hf Hf O O O Hf O Hf O Hf O O O O O Ba Ga Ga Ba Ga O O O O Ba Ba Ga O O", "tags": "111010101100101011100001100001100000100110101101111001101110001000011100111121222112111212221112212122221211222122212111211211122111122112212222111111111111111111", "positions_angstrom": [[5.706, 6.774, 13.101], [0.017, 0.818, 10.372], [3.095, 8.097, 11.888], [9.895, 1.526, 6.241], [6.404, 2.242, 12.121], [2.95, 8.216, 5.519], [4.393, 7.098, 12.176], [3.954, 6.67, 8.944], [9.103, 2.186, 12.041], [10.217, 0.968, 11.972], [7.539, 0.433, 5.473], [5.524, 9.154, 5.444], [1.637, 7.212, 11.818], [8.316, 4.594, 7.885], [6.262, 9.741, 10.766], [4.426, 3.384, 8.767], [3.779, 1.763, 12.35], [7.238, 4.418, 9.038], [1.981, 2.509, 10.442], [0.412, 2.685, 6.784], [1.203, 8.597, 7.43], [1.874, 0.763, 8.408], [1.94, 2.366, 6.368], [7.381, 5.747, 9.966], [8.06, 5.931, 11.409], [10.326, 4.081, 6.219], [7.068, 9.426, 5.914], [8.041, 10.284, 8.514], [0.317, 2.795, 8.413], [5.74, 8.483, 9.867], [2.292, 2.454, 12.039], [9.375, 7.399, 7.464], [2.1, 6.208, 7.013], [9.219, 7.242, 5.847], [4.06, 9.236, 6.174], [2.875, 1.327, 7.218], [1.136, 1.444, 12.639], [3.12, 4.274, 8.438], [8.546, 5.795, 5.522], [7.765, 2.959, 11.579], [6.361, 9.518, 12.302], [1.636, 7.568, 6.24], [7.186, 6.918, 12.323], [5.764, 4.244, 8.414], [7.62, 3.148, 9.987], [5.028, 1.866, 11.294], [8.265, 1.59, 6.35], [4.299, 8.232, 9.203], [0.6, 6.865, 10.61], [4.629, 3.084, 10.332], [7.694, 10.157, 10.064], [0.289, 7.352, 5.314], [3.415, 0.221, 6.175], [9.708, 6.223, 11.316], [3.221, 8.696, 10.35], [9.588, 9.929, 8.178], [8.034, 4.462, 12.175], [5.255, 0.527, 10.446], [9.704, 10.279, 12.93], [7.849, 1.303, 7.928], [10.303, 8.498, 8.228], [2.657, 5.803, 8.488], [1.402, 5.918, 9.555], [7.112, 9.356, 7.546], [8.732, 4.411, 6.341], [4.313, 8.902, 7.725], [8.168, 8.371, 5.313], [1.007, 1.702, 9.417], [2.978, 9.106, 13.092], [0.028, 8.123, 9.781], [4.19, 2.051, 7.864], [7.878, 3.098, 5.848], [3.98, 10.395, 17.998], [2.344, 3.798, 17.696], [0.495, 3.663, 19.319], [0.631, 6.682, 19.674], [0.598, 4.609, 23.398], [7.686, 3.56, 19.631], [4.099, 4.61, 23.398], [0.598, 9.858, 23.398], [9.35, 2.2, 21.389], [4.026, 1.091, 19.746], [2.356, 6.338, 17.688], [7.599, 9.857, 23.398], [7.732, 10.173, 18.1], [4.118, 4.888, 17.83], [5.885, 7.591, 19.18], [4.1, 9.858, 23.398], [2.546, 7.52, 19.285], [5.85, 10.175, 21.578], [5.847, 2.202, 21.389], [9.35, 10.175, 21.578], [7.462, 6.233, 19.553], [9.327, 6.12, 17.85], [0.663, 5.098, 17.711], [2.348, 8.708, 22.969], [4.096, 7.418, 23.336], [6.041, 4.001, 17.9], [9.35, 3.458, 22.971], [9.644, 9.112, 18.226], [4.1, 6.043, 21.868], [7.601, 4.608, 23.399], [7.602, 7.416, 23.339], [4.1, 2.168, 23.345], [9.195, 7.483, 19.286], [2.349, 4.927, 21.58], [4.299, 8.823, 19.231], [0.606, 10.14, 15.825], [9.35, 4.922, 21.576], [5.85, 3.458, 22.972], [9.35, 8.707, 22.969], [7.665, 1.009, 19.733], [0.599, 7.416, 23.342], [4.101, 0.796, 21.873], [2.343, 7.454, 21.384], [4.147, 6.268, 19.737], [0.6, 2.167, 23.344], [4.007, 9.935, 16.138], [8.444, 2.235, 16.039], [0.613, 10.469, 17.81], [2.351, 2.205, 21.39], [6.758, 8.551, 17.29], [9.326, 2.5, 19.321], [2.349, 3.46, 22.973], [2.35, 1.194, 17.682], [2.035, 9.132, 18.201], [2.335, 2.497, 19.286], [5.85, 4.925, 21.58], [5.85, 7.451, 21.386], [5.927, 2.467, 19.29], [0.728, 4.893, 15.815], [4.127, 3.532, 19.421], [5.924, 0.869, 17.859], [7.6, 0.793, 21.871], [0.599, 6.045, 21.868], [9.963, 2.133, 14.858], [9.294, 1.139, 17.734], [7.599, 2.166, 23.34], [0.601, 0.795, 21.872], [9.016, 3.608, 17.42], [7.602, 6.042, 21.869], [9.352, 7.45, 21.386], [5.849, 8.708, 22.968], [2.35, 10.179, 21.581], [6.874, 2.846, 15.074], [7.516, 8.815, 19.615], [2.135, 3.785, 12.876], [4.304, 4.323, 15.918], [2.491, 8.137, 15.305], [7.72, 4.924, 17.957], [6.302, 7.205, 16.114], [10.374, 4.611, 13.539], [9.787, 0.191, 14.701], [8.144, 10.693, 15.709], [5.636, 5.236, 13.562], [0.607, 1.035, 19.686], [5.108, 6.688, 17.456], [5.734, 10.566, 14.35], [2.368, 2.687, 15.341], [5.976, 4.433, 15.152], [7.212, 5.597, 16.091], [5.687, 7.714, 14.474]]}, "run_times": ["melt and quench of 2 cells with the learned potential PET-MAD, 64 runs (162 atoms): 2,363 to 5,085 s each on 4 vCPUs (AMD EPYC, Intel Xeon).", "r²SCAN relaxation, 128 runs (162 atoms): 105 to 721 s each on 16 vCPUs (AMD EPYC, Intel Xeon).", "HSE06 single point, 4 runs (162 atoms): 420 to 1,134 s each on 16 vCPUs (AMD EPYC, Intel Xeon)."]}